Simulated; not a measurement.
{"formula": "TlPaCl6", "space_group": "R-3", "property": "spin–orbit splittings at the band edges", "method": {"name": "r²SCAN with spin–orbit coupling", "program": "dft", "known_error": "In our tests on 11 semiconductors with no atom heavier than tellurium, r²SCAN's split-off energies were typically 5% under the measured ones (in Carrier and Wei, arXiv:cond-mat/0403409), while its gaps are usually too narrow, and its spin splittings have had only one test against measurement (Sakano et al., arXiv:1205.3005)."}, "notes": ["The bands, and so the gap, were made self-consistent with spin–orbit coupling, with no atom moved.", "The crystal has an inversion, which with time reversal keeps every level twofold, so no band's spins are split.", "The remaining notes are on the crystal's structure and ground state.", "Few compounds of Pa have been made, so a missing competing phase is likelier than usual.", "Where empty 5f levels set the gap, that in r²SCAN+rVV10 can be far narrower than a hybrid functional's, and we haven't tested it against measurement.", "With spin–orbit coupling a gap in r²SCAN+rVV10 is usually too narrow, so it needn't be nearer the real one than the gap without."], "values": {"r²SCAN_gap_without_the_coupling_eV": 2.48, "r²SCAN_gap_with_the_coupling_eV": 2.32, "valence_top_at": "Γ", "conduction_bottom_at": "Γ", "valence_spin_splitting_meV": 0, "valence_spin_splitting_coefficient_α_eV_Å": 0, "conduction_spin_splitting_meV": 0, "conduction_spin_splitting_coefficient_α_eV_Å": 0}, "structure": {"cell": {"a": 6.809, "c": 18.932}, "sites": [["Tl", "3a", 0, 0, 0], ["Pa", "3b", 0, 0, 0.5], ["Cl", "18f", 0.0001, 0.395, 0.0894]], "relaxed_in": "r²SCAN+rVV10", "starting_structure": "a calculated one from the Open Quantum Materials Database"}, "ground_state": {"method": "r²SCAN+rVV10", "program": "dft", "energy_above_hull_meV_per_atom": 0, "magnetic_order": "none"}, "notes_on_the_results": {"notes": ["Without the coupling, neither edge is a threefold level that lies clear of the other bands, so no split-off energy is given."]}, "run_times": {"this_property": ["r²SCAN single point, 2 runs (8 atoms): 5 s (50 k-points) and 10 s (196 k-points) on 4 vCPUs (AMD EPYC).", "r²SCAN single point with band energies, 2 runs (8 atoms, 50 k-points): 6 s (bands at 10 k-points) and 8 s (bands at 40 k-points) on 4 vCPUs (AMD EPYC).", "r²SCAN+SOC single point with band energies (8 atoms, 50 k-points, with a search for the band edges over many further k-points): 8 s on 16 vCPUs (AMD EPYC).", "Together these used 4.1 vCPU-minutes."]}}